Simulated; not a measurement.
{"property": "XPS core-level shifts at a defect", "host": "α-quartz SiO₂", "formula": "SiO2", "space_group": "P3_221", "defect": "C on a site of O next to an interstitial H", "symbol": "C_O–H_i(-1)", "charge": -1, "series": ["Core-level shifts of C in α-quartz SiO₂", "Core-level shifts of the host's atoms around a guest on a site of O next to an interstitial H in α-quartz SiO₂"], "method": "Every value is calculated by DFT, and not measured, in the plane-wave PAW program VASP 6.6.1. The cell has 144 sites, on a lattice from r²SCAN in our DFT code, with one mean-value k-point, a cutoff of 410 eV and the PAW files C, H, O and Si_GW. The start is the lowest state of this charge in an earlier search of many sites, shapes and spins, in r²SCAN and HSE06. Its relaxation is in the meta-GGA r²SCAN, as a closed shell. That state's bonds, charges and core levels are used to choose at most three atoms, within 5.5 Å of the defect. On that structure, r²SCAN, the screened hybrid HSE06 and the GGA PBEsol give each one's binding energy as the difference of two total energies (ΔSCF), without and with a whole core hole. Its electron leaves the cell, the valence electrons relax, and the atoms and the other core electrons are held. The hole has no spin, and there is no spin–orbit coupling. Such an energy holds a constant of the PAW file, so only its shift is given, from a reference in the same supercell. Our own code aligns each cell with the perfect one by its far atoms' core levels, and takes out the potential of a charged defect's images, as Kumagai and Oba's point charges (Phys. Rev. B 89, 195205) in the crystal's calculated static permittivity. Bader charges are from critic2, with the smooth valence density summed in the whole density's basins, so they can differ from all-electron ones. The warm-ups start from neutral atoms' density, which in a charged cell draws a harmless warning from VASP's mixer (BRMIX).", "definitions": "A positive shift is to a higher binding energy. It's that between two peaks of one sample, with one Fermi level, in the limit of few defects. A defect that moves the Fermi level also moves all the peaks together, which isn't counted. A charged defect's own potential is counted, with no screening by free carriers or by a nearby defect of the other sign. The initial-state part is from the Kohn–Sham core level in the ground state, and the screening part is the rest, which is negative where the electrons screen the hole better than at the reference. The final state is the one that an SCF with a closed shell reached, and there are no satellites, widths or intensities. Few atoms lie beside a dilute defect, so a shift doesn't show that its peak could be seen. A small v is a vacancy.", "lab_check": "This method missed its lab check, whose mark was a mean miss of 25%. On 36 shifts of a host's atom with one or two known bonds changed, r²SCAN's mean miss was 0.63 eV, or 56% of the measured shifts' mean size (59% in HSE06 and 52% in PBEsol). Of the 34 that were measured at 0.3 eV or more, it gave 33 the right sign and 1 almost no shift, but it gave the smaller shift of Si–H in silicon the wrong sign. All are lines of O, C, Si, Ge or As, so no metal's line was checked, and none was measured at a lone defect in a bulk crystal. They are of the same bond at a surface, at an interface or in a film, where its strain, screening and charge differ. Our shift was too large in 13 of the 14 where our defect was charged (mostly O–H), and too small in 15 of the 22 where it was neutral. On 6 shifts between two forms of a guest, mostly in heavily doped or implanted samples, r²SCAN's mean miss was 2.55 eV (89%), with every sign right. Most of that miss is from two shifts in SiO₂ between forms of opposite charge, which it made about 2.5 times too large.", "known_error": "In our tests in r²SCAN, a cell about twice as large moved 35 shifts at 16 charged defects by a mean 0.02 eV (1.5% of their mean size) and at most 0.08, and 12 shifts at 6 neutral ones by a mean 0.04 eV (6%) and at most 0.15, at a deep defect in silicon. A cutoff of 600 eV with harder PAW files for the light elements moved 20 shifts by a mean 0.01 eV (0.7%). Like atoms' core levels in the perfect cells differ by up to 0.04 eV, and mostly by under 0.01, so a shift of under 0.1 eV means little. Searching 61 defects again, with three times the random moves, found a lower state at 7 of their 183 stable charges (4%).", "notes": ["H has no core level.", "In our tests on a few gas molecules, the frozen core of this PAW file for Si made Si 2p shifts about 10% larger than all-electron ΔSCF's in PySCF with bonds to F or Cl, and about 20% with bonds to O."], "lines": [{"line": "C 1s", "atom": "C1", "which": "the defect's own C", "neighbours_in_r²SCAN": "1 H at 1.09 Å and 2 Si at 1.73 Å", "Bader_charge_in_r²SCAN_e": -2.05, "against": "the line of C_Si(0) in the same crystal", "shift_eV": {"r²SCAN": -12.08, "HSE06": -12.26, "PBEsol": -11.54}, "agreement_between_methods": "The three methods agree on the sign. They span 0.72 eV, or 6% of their mean size.", "parts_in_r²SCAN_eV": {"initial_state": -11.07, "screening": -1.01}, "alignment_and_images_included_in_r²SCAN_eV": -0.67, "reference_sites_in_r²SCAN": [{"neighbours": "4 O at 1.39 to 1.40 Å", "Bader_charge_e": 2.32}]}, {"line": "Si 2p", "atom": "Si3", "which": "the Si whose bonds the defect changes most, or one of several such, which is on or near a site of its own, 1.7 Å from the nearest part of the defect", "neighbours_in_r²SCAN": "3 O at 1.65 to 1.66 Å and 1 C at 1.73 Å", "Bader_charge_in_r²SCAN_e": 3.09, "against": "the line of Si in the perfect crystal", "shift_eV": {"r²SCAN": -2.68, "HSE06": -2.69, "PBEsol": -2.57}, "agreement_between_methods": "The three methods agree on the sign. They span 0.12 eV, or 5% of their mean size.", "parts_in_r²SCAN_eV": {"initial_state": -2.3, "screening": -0.38}, "alignment_and_images_included_in_r²SCAN_eV": -0.7, "reference_sites_in_r²SCAN": [{"neighbours": "4 O at 1.61 to 1.62 Å", "Bader_charge_e": 3.23}]}, {"line": "O 1s", "atom": "O13", "which": "of the O at and around the defect, the one with the largest initial-state shift, which is on or near a site of its own, 2.9 Å from the nearest part of the defect", "neighbours_in_r²SCAN": "2 Si at 1.59 to 1.66 Å", "Bader_charge_in_r²SCAN_e": -1.62, "against": "the line of O in the perfect crystal", "shift_eV": {"r²SCAN": -1.61, "HSE06": -1.61, "PBEsol": -1.56}, "agreement_between_methods": "The three methods agree on the sign. They span 0.05 eV, or 3% of their mean size.", "parts_in_r²SCAN_eV": {"initial_state": -1.46, "screening": -0.15}, "alignment_and_images_included_in_r²SCAN_eV": -0.68, "reference_sites_in_r²SCAN": [{"neighbours": "2 Si at 1.61 to 1.62 Å", "Bader_charge_e": -1.62}]}], "structure_in_r²SCAN": {"shape": "One C lies on a 2-fold site of O, with 1 H at 1.09 Å and 2 Si at 1.73 Å. One H lies between the sites, with 1 C at 1.09 Å, 2 Si at 2.34 to 2.37 Å and 3 O at 2.43 to 2.72 Å. Those two atoms are 1.09 Å apart.", "largest_force_eV_per_Å": 0.03, "triplet_above_the_closed_shell_at_this_structure_and_k_point_eV": 3.77, "nearest_and_most_shifted_atoms": {"columns": "atom, x, y and z (Å from the defect's middle), Bader charge (e), and initial-state shift (eV; C 1s, O 1s and Si 2p) from its own site in the perfect crystal, or for one of the defect's own atoms from its reference", "rows": ["C1 -0.078 -0.535 0.047 -2.05 -11.07", "H2 0.078 0.535 -0.046 +0.01 –", "Si3 -1.665 -0.955 -0.492 +3.09 -2.30", "Si4 0.871 -1.235 1.311 +3.09 -2.28", "O5 -0.183 2.842 0.672 -1.62 -0.62", "O6 0.930 2.219 -1.653 -1.62 -0.68", "O7 -2.424 0.373 -1.108 -1.63 -1.36", "O8 2.454 -1.491 0.860 -1.62 -1.39", "O9 1.022 -0.278 2.659 -1.63 -1.43", "O10 0.343 -2.675 1.920 -1.62 -1.24", "Si11 1.854 1.032 -2.254 +3.23 -0.70", "O12 -1.754 -2.108 -1.690 -1.62 -1.42", "O13 -2.706 -1.583 0.633 -1.62 -1.46", "O14 2.774 0.408 -1.082 -1.62 -0.84", "Si15 0.831 3.331 -0.487 +3.23 -0.59", "O16 0.926 -0.039 -3.007 -1.62 -0.87"]}, "references": {"C_Si(0)": "One C lies on a 4-fold site of Si, with 4 O at 1.39 to 1.40 Å."}, "primitive_cell_Å": ["4.9192 0.0000 0.0000", "-2.4596 4.2602 0.0000", "0.0000 0.0000 5.4160"], "supercell_matrix": [[-2, 1, 0], [-2, -3, 0], [2, 1, 2]], "nearest_image_Å": 13}, "run_times": ["r²SCAN relaxation in VASP, with core levels and a triplet's single point, 2 runs (144 to 145 atoms): 675 to 768 s each on 16 vCPUs (AMD EPYC).", "r²SCAN relaxation of the perfect cell in VASP, with core levels and Bader charges (144 atoms): 271 s on 16 vCPUs (Intel Xeon).", "r²SCAN single point in VASP, and its Bader charges in critic2, 3 runs (144 to 145 atoms): 191 to 231 s each on 16 vCPUs (AMD EPYC).", "r²SCAN single points without a core hole and with each, in VASP, from a semilocal warm-up, 4 runs (144 to 145 atoms): 248 to 559 s each on 16 vCPUs (AMD EPYC, Intel Xeon).", "HSE06 single point without a core hole, in VASP, from a semilocal warm-up, 3 runs (144 to 145 atoms): 511 to 608 s each on 16 vCPUs (AMD EPYC).", "HSE06 single point with a core hole, in VASP, from a semilocal warm-up, 6 runs (144 to 145 atoms): 502 to 1,044 s each on 16 vCPUs (AMD EPYC).", "PBEsol single points without a core hole and with each, in VASP, from a semilocal warm-up, 4 runs (144 to 145 atoms): 152 to 407 s each on 16 vCPUs (AMD EPYC).", "PBEsol single point without a core hole, in VASP, from a semilocal warm-up (144 atoms): 74 s on 16 vCPUs (Intel Xeon)."]}